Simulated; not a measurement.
{"formula": "ZrTi2V", "space_group": "P4/mmm", "property": "magnetocrystalline anisotropy and orbital moments", "method": {"name": "r²SCAN with spin–orbit coupling, in the projected form, by second variation, summed by tetrahedra", "program": "dft", "known_error": "On 20 ferromagnetic metals in our tests, given their measured structures and orders, it had the measured easy direction for 16 and the anisotropy constant within a factor of two for 10, but another order can reverse its sign. r²SCAN has no unique form for spins that can tilt. On 60 random magnets with small cells, in the DFT code but with smearing, older PAW data and coarser k-meshes, the spin–orbit part in its multicollinear form, which we trust less, differed from the projected form's by a median of 21%, and had the other sign for 6. In the projected form, second variation came within 10% of self-consistent runs for 56 of the 58 of those that had both."}, "notes": ["These values belong to the calculated collinear order, which may well not be the real one, and another order would have others.", "In the calculated order, spins are opposed in all of the V–V pairs at 3.19 Å and in none at 4.50 Å. The real crystal's pattern can be another.", "The anisotropy is for 0 K, and includes the dipolar energy. We haven't tested the orbital moments against measurements.", "The remaining notes are on the crystal's structure and ground state.", "A non-collinear magnetic order, of which none was calculated, may be lower.", "r²SCAN can give a metal moments that are too large, or that the real one lacks, and can choose the wrong order."], "caution": "Some of these results are doubtful; see the notes after them.", "structure": {"cell": {"a": 3.185, "c": 7.193}, "sites": [["Zr", "1a", 0, 0, 0], ["Ti", "2h", 0.5, 0.5, 0.2798], ["V", "1b", 0, 0, 0.5]], "relaxed_in": "r²SCAN", "starting_structure": "a calculated one from the Alexandria database"}, "values": {"anisotropy_constant_MJ_per_m3": 0.031, "anisotropy_energy_meV_per_magnetic_atom": 0.014, "easy_axis": "c", "direction_is_clear_of_the_k_point_error": true, "orbital_moments_μB": {"spins along c": {"Zr": -0.004, "V": -0.022}, "spins along a": {"Zr": -0.006, "V": -0.021}}}, "ground_state": {"method": "r²SCAN", "program": "dft", "energy_above_hull_meV_per_atom": 32, "magnetic_order": "antiferromagnetic"}, "notes_on_the_results": {"notes": ["Spin–orbit coupling is added to the collinear state by second variation. In r²SCAN the spin moments within atomic spheres are Zr ±0.22, V ±2.18 μB.", "The easy axis is c. Spins at right angles to it, along a, cost 0.0142 meV per magnetic atom more, so K = 0.0312 MJ/m³, to within about 0.0039 from the k-points and how they are summed.", "In meV per magnetic atom, the energy along a less that along c is made of −0.0026 from spin–orbit coupling in second variation with smearing, −0.0029 from removing the smearing and +0.0197 from the dipolar fields between the atoms (without a sample's shape). Half the change in each element's spin–orbit energy is Zr +0.0028, Ti +0.0120, V −0.0171. That splits what two elements cause together equally between them, and would add up to the first part if second order were exact. The shares leave out what removing the smearing adds, so they are at best a rough guide to which element causes the anisotropy.", "Orbital moments are means over a site's atoms, projected on orthogonalised (Löwdin) atomic orbitals, in second variation, and positive where parallel to the atom's spin.", "The elements' parts nearly cancel, so second variation may be far off a self-consistent result.", "The dipolar part is summed over the spin density of the run without spin–orbit coupling. It leaves out each atom's field on itself, taking an atom to be all the points that lie nearest to it. With touching spheres as the atoms, it would be +0.0202 meV per magnetic atom, in place of +0.0197.", "In its projected form, r²SCAN sees the spin density only along the direction that is being tested, so a tilt of the spins away from that direction has no exchange field.", "The finest k-mesh has 2,048 points. The directions' energies are summed on it by tetrahedra, which have no smearing but converge more slowly with the k-mesh. The density, the spin and orbital moments and the elements' shares have a Gaussian smearing of 0.1 eV. The PAW data and the cutoff, of 429 eV, are the defaults of the DFT code."]}, "run_times": {"this_property": ["r²SCAN single point (8 atoms, 256 k-points, spin-polarised): 31 s on 4 vCPUs (Intel Xeon).", "NumPy and SciPy, dipolar sum over the spin density: 6 s on 4 vCPUs (Intel Xeon).", "r²SCAN single point with force-theorem magnetic anisotropy, continued from the converged state (8 atoms, 256 k-points, 2,048-point k-mesh for the non-self-consistent bands, spin-polarised): 3.7 min on 4 vCPUs (Intel Xeon).", "Together these used 17 vCPU-minutes."]}}